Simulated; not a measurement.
{"formula": "BiMnVO5", "space_group": "P-1", "property": "Bader charges", "method": {"name": "r²SCAN+U (U = 1.7 eV on Mn and 1 eV on V), with Bader's analysis of the density", "program": "our DFT code", "known_error": "In our tests on over 100 crystals, our DFT code's and VASP's mean charges of an element differed by 0.01 e in the median, and by about 0.3 e at most, in perchlorates, where our DFT code's match a calculation with all the electrons."}, "notes": ["Sites are numbered by element in the order of the structure's list, and are given only where an element's atoms differ by 0.05 e or more.", "A Bader charge is not an oxidation state: in a salt it's usually smaller, and in an alloy it also counts how the atoms share the space.", "Our own script averages the atoms' charges, and gives any maximum of the density on a bond between two like atoms of a non-metal or metalloid to those atoms.", "The values leave out spin–orbit coupling.", "The remaining notes are on the crystal's structure and ground state.", "In our tests on oxides, the gap in r²SCAN with a U missed measured ones by 0.5 eV on average, and was about as often too wide as too narrow.", "r²SCAN+U can choose the wrong magnetic order, or give one to a crystal that really has none."], "caution": "The crystal's structure or ground state is in some doubt; see the notes after the results.", "values": {"mean_charges_e": {"Bi": 1.98, "Mn": 1.6, "V": 2.25, "O": -1.17}, "charges_of_unlike_sites_e": {"O1": -1.19, "O2": -1.28, "O3": -1.06, "O4": -1.22, "O5": -1.08}, "mean_basin_volumes_Å3": {"Bi": 19.4, "Mn": 10.0, "V": 7.6, "O": 14.6}}, "structure": {"cell": {"a": 5.806, "b": 6.078, "c": 7.246, "alpha": 107.65, "beta": 100.42, "gamma": 108.58}, "sites": [["Bi", "2i", 0.3047, 0.7054, 0.2455], ["Mn", "1a", 0, 0, 0], ["Mn", "1b", 0, 0, 0.5], ["V", "2i", 0.3159, 0.6629, 0.73], ["O", "2i", 0.056, 0.6416, 0.8271], ["O", "2i", 0.072, 0.8959, 0.2351], ["O", "2i", 0.2798, 0.3748, 0.5847], ["O", "2i", 0.3275, 0.8502, 0.5774], ["O", "2i", 0.4162, 0.2194, 0.0751]], "relaxed_in": "r²SCAN+U (U = 1.7 eV on Mn and 1 eV on V)", "starting_structure": "a calculated one from the Alexandria database"}, "ground_state": {"method": "r²SCAN+U", "program": "our DFT code", "energy_above_hull_meV_per_atom": 34, "magnetic_order": "antiferromagnetic"}, "notes_on_the_results": {"notes": ["The remaining notes are on the crystal's structure and ground state.", "The crystal's relaxation began in space group C2/c with 16 atoms in the primitive cell, and didn't keep that symmetry.", "The crystal lies 34 meV per atom above another structure of this formula, one from the Materials Project in space group P-1 too but with its atoms arranged differently."]}, "run_times": {"this_property": ["Our DFT code, r²SCAN+U single point with Bader charges (32 atoms, 96 k-points, spin-polarised): 1.8 min on 16 vCPUs (AMD EPYC)."]}}